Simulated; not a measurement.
{"formula": "MnCr2S4", "space_group": "Fd-3m", "property": "sound speeds, the Debye temperature, and rough estimates of the thermal conductivity", "method": {"name": "Christoffel's equation for sound, starting from the crystal as relaxed in PBE+U (U = 3.9 eV on Mn and 2.8 eV on Cr)", "program": "dft", "run_in": "PBE+U", "by_quantity": ["Debye temperature, longitudinal speed of sound, transverse speed of sound: PBE+U, from the elastic constants"], "in_general": "The elastic constants, from strained cells in the ground state's own method, give the speeds and the Debye temperature. Cahill's model gives the conductivity of a glass, and Slack's formula a rough one for the crystal, with no scattering calculated and the anharmonicity guessed from Poisson's ratio. In our test on 51 measured crystals, with r²SCAN's elastic constants, Slack's was typically off by a factor of 2.6, either way. The ground state's own program gives the stresses. Our own scripts fit the elastic constants to them, and apply the published formulas."}, "values": {"longitudinal_sound_speed_of_a_polycrystal_in_km/s": 5.87, "shear_sound_speed_of_a_polycrystal_in_km/s": 3.0, "Debye_mean_of_the_sound_speeds_in_km/s": 3.34, "highest_sound_speed_in_any_direction_in_km/s": 6.11, "lowest_sound_speed_in_any_direction_in_km/s": 2.55, "acoustic_impedance_of_a_polycrystal_in_MRayl": 20.7, "Debye_temperature_from_the_elastic_constants_in_K": 370, "least_lattice_thermal_conductivity_at_300_K_by_Cahill's_model_in_W/(m_K)": 0.82, "lattice_thermal_conductivity_at_300_K_by_Slack's_formula_in_W/(m_K)": 2.6}, "structure": {"origin_choice": 2, "cell": {"a": 10.272}, "sites": [["Mn", "8a", 0.125, 0.125, 0.125], ["Cr", "16d", 0.5, 0.5, 0.5], ["S", "32e", 0.2623, 0.2623, 0.2623]], "relaxed_in": "PBE+U (U = 3.9 eV on Mn and 2.8 eV on Cr)", "starting_structure": "a measured one from the Crystallography Open Database"}, "notes_on_the_results": {"notes": ["Sound, from the elastic constants by the DFT code's PBE+U: in a polycrystal 5.87 km/s lengthwise and 3.00 in shear, from a bulk modulus of 79.1 GPa, a shear modulus of 31.6 GPa and a density of 3.52 g/cm³. Its acoustic impedance is 20.7 MRayl.", "The three waves' speeds in km/s are 5.58, 3.34 and 3.34 along a. Over all directions they range from 2.55 to 6.11.", "Debye temperature: 370 K, from a mean speed of 3.34 km/s, which is over the single crystal's directions and weights the slowest waves most.", "Cahill's model gives 0.82 W/(m K) at 300 K for the conductivity that its lattice would have as a glass, which is roughly the least that it could have.", "Slack's formula gives 2.6 W/(m K) at 300 K, for 14 atoms in the primitive cell and a Grüneisen parameter of 1.93, which is only guessed from Poisson's ratio, 0.32. No scattering of phonons was calculated."]}, "run_times": {"this_calculation": ["PBE+U relaxation in a fixed cell for the elastic constants, 3 runs (14 atoms, 6×6×6 k-mesh, spin-polarised): from 9 s (1 step) to 29 s (3 steps) on 16 vCPUs, summing to 55 s."]}}